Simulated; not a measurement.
{"formula": "K2SbB3O8", "space_group": "P2_1/c", "property": "spin–orbit splittings at the band edges", "method": {"name": "r²SCAN with spin–orbit coupling", "program": "dft", "known_error": "In our tests on 11 semiconductors with no atom heavier than tellurium, r²SCAN's split-off energies were typically 5% under the measured ones (in Carrier and Wei, arXiv:cond-mat/0403409), while its gaps are usually too narrow, and its spin splittings have had only one test against measurement (Sakano et al., arXiv:1205.3005)."}, "notes": ["The bands, and so the gap, were made self-consistent with spin–orbit coupling, with no atom moved.", "The crystal has an inversion, which with time reversal keeps every level twofold, so no band's spins are split.", "Coordinates of k are in the reciprocal axes of the conventional cell.", "The remaining notes are on the crystal's structure and ground state.", "The gap in r²SCAN is typically 20 to 30% too narrow, by our tests."], "values": {"r²SCAN_gap_without_the_coupling_eV": 4.6, "r²SCAN_gap_with_the_coupling_eV": 4.61, "valence_top_at": "near k = (0.33, 0, 0)", "conduction_bottom_at": "Γ", "valence_spin_splitting_meV": 0, "valence_spin_splitting_coefficient_α_eV_Å": 0, "conduction_spin_splitting_meV": 0, "conduction_spin_splitting_coefficient_α_eV_Å": 0}, "structure": {"cell": {"a": 5.909, "b": 11.09, "c": 10.973, "beta": 103.23}, "sites": [["K", "4e", 0.2015, 0.1006, 0.4073], ["K", "4e", 0.2512, 0.1039, 0.0165], ["Sb", "4e", 0.3684, 0.6758, 0.7161], ["B", "4e", 0.1005, 0.1585, 0.7068], ["B", "4e", 0.2404, 0.7356, 0.4424], ["B", "4e", 0.3257, 0.5354, 0.1966], ["O", "4e", 0.0114, 0.7418, 0.8948], ["O", "4e", 0.05, 0.6278, 0.7088], ["O", "4e", 0.1571, 0.0466, 0.646], ["O", "4e", 0.2687, 0.6542, 0.1732], ["O", "4e", 0.303, 0.6459, 0.532], ["O", "4e", 0.3111, 0.2157, 0.7818], ["O", "4e", 0.4176, 0.7085, 0.9002], ["O", "4e", 0.4567, 0.5, 0.7394]], "relaxed_in": "r²SCAN", "starting_structure": "a measured one from the Crystallography Open Database"}, "ground_state": {"method": "r²SCAN", "program": "dft", "energy_above_hull_meV_per_atom": 0, "magnetic_order": "none"}, "notes_on_the_results": {"notes": ["Without the coupling, neither edge is a threefold level that lies clear of the other bands, so no split-off energy is given."]}, "run_times": {"this_property": ["r²SCAN+SOC single point with band energies (56 atoms, 16 k-points, with a search for the band edges over many further k-points): 64 s on 16 vCPUs (Intel Xeon)."]}}